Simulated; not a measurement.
{"formula": "Ca2MnP2", "space_group": "Ibam", "property": "magnetic ground state among collinear orders", "method": {"name": "r²SCAN", "program": "dft", "known_error": "On insulators without a U in our tests, it told rightly whether a magnet has a net moment or is an antiferromagnet in 124 of 135, missed measured ordered moments by 0.4 μB on average, and gave an order to 9 of 22 that really have none. Its competing phases and elements may have used any of our builds. Put on one zero, their energies agreed within 0.13 meV per atom in nine of ten, but about one magnetic run in fifty ended in another state."}, "notes": ["The moments are spins alone, and a site's is that within a sphere whose radius is about 0.4 of its atom's shortest bond."], "caution": "Some of these results are doubtful; see the notes after them.", "structure": {"cell": {"a": 6.435, "b": 11.781, "c": 5.842}, "sites": [["Ca", "8j", 0.1761, 0.3571, 0], ["Mn", "4a", 0, 0, 0.25], ["P", "8j", 0.2218, 0.1121, 0]], "relaxed_in": "r²SCAN", "starting_structure": "a calculated one from the Alexandria database"}, "values": {"magnetic_order": "antiferromagnetic", "kind_of_order_is_decided_in_this_method": true, "net_moment_μB_per_formula_unit": 0.0, "site_moments_μB": {"Mn": [3.7, -3.7]}, "list_of_orders": [{"order": "the ground state's order (spins opposed in all of the Mn–Mn pairs at 2.95 Å, all at 6.55 Å and half at 6.71 Å)", "energy_meV_per_magnetic_atom": -308}, {"order": "spins opposed in all of the Mn–Mn pairs at 2.95 Å, none at 6.55 Å and all at 6.71 Å", "energy_meV_per_magnetic_atom": -305}, {"order": "spins opposed in all of the Mn–Mn pairs at 2.95 Å, none at 6.55 Å and none at 6.71 Å", "energy_meV_per_magnetic_atom": -303}, {"order": "spins opposed in half of the Mn–Mn pairs at 2.95 Å, all at 6.55 Å and half at 6.71 Å", "energy_meV_per_magnetic_atom": -159}, {"order": "parallel spins", "energy_meV_per_magnetic_atom": 0}]}, "ground_state": {"method": "r²SCAN", "program": "dft", "energy_above_hull_meV_per_atom": 0}, "notes_on_the_results": {"notes": ["By their coarse meshes of k-points, the list's energies can be several meV off.", "Spins are opposed in all of the Mn–Mn pairs at 2.92 Å.", "This is the lowest state found from eight collinear starts. The list's distances and energies, per Mn, are from rougher runs with fewer k-points, on the structure relaxed from parallel spins. With the two compared states relaxed and with the full k-points, this state lies 336 meV per Mn below parallel spins. The list leaves out further states, from −157 up. In the list, the state at 0 is a metal.", "Without a U, the gap in r²SCAN of a compound with moments on an open d shell can be several times too narrow."]}}